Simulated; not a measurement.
{"material": "rock-salt MgO with 2 Be for Mg in 16 formula units, with its cations in a quasi-random order, as a (001) film clamped to the lattice of NbN", "wanted": "its permittivity, soft modes and gap, as a capacitor's dielectric", "series": ["rock-salt MgO with n times 1 Be for Mg, with its cations in a quasi-random order, as a (001) film clamped to the lattice of NbN: the share changes", "rock-salt MgO with 2 Be for Mg in 16 formula units, with its cations in a quasi-random order, as a (001) film clamped to the lattice of an electrode: the electrode changes", "rock-salt MgO with 2 Be for Mg in 16 formula units, with its cations in a quasi-random order, as a (hkl) film clamped to the lattice of NbN: the film's plane changes"], "method": "Plane-wave PAW DFT in VASP 6.6.1 (a patched build, r10), at 0 K and without spin, in a neutral periodic cell, Mg₁₄Be₂O₁₆. It has a cutoff of 600 eV, mostly the GW potentials, a correction for Pulay stress, and 16 k-points, moved a quarter of a step off Γ. Its cations' order is the one in that cell whose pair correlations are nearest to a random alloy's. The learned potential PET-MAD searched for distortions from 33 shaken starts, and PBEsol relaxed its lowest 2 minima and went on from the lowest. As each Be can leave its site in many ways, the stress-free cell at first had three searches, of which a later one replaced the first only if PBEsol put it 3 meV per formula unit lower. Each functional relaxed the atoms and the lattice itself, and went on downhill wherever a vibration at Γ was unstable, alone or with a strain, whose stiffness was taken from the learned potential. So only distortions with this cell's period were tried. PBEsol then relaxed the cell again from the lowest minimum of at least eight more searches, each four times as long as the first and from another seed. None ended in another form of this phase that was clearly lower. Lower forms may remain. The film is a bulk cell with no surfaces, which can stretch and shear out of its plane. Its strain is counted from the stress-free cell's lattice in the same functional, with the shear that its dopants' order gives it, and is positive in tension. The electrode gives only its lattice, which is relaxed in that functional without spin. The misfit is between the two crystals' lattices, each averaged to its ideal phase's symmetry. Force constants are by central differences: along all 93 directions in PBEsol, and along the soft and polar ones (19 in r²SCAN+rVV10 and 14 in the LDA) in the others, with PBEsol's between the rest. Optical permittivities and Born charges are by perturbation theory, which VASP doesn't have for meta-GGAs. So each permittivity that is labelled r²SCAN+rVV10 has that functional's structure and forces, but PBEsol's optical part and Born charges on that structure. For fields of 1 MV/cm, the atoms are relaxed at fixed strain under the field's forces on their zero-field Born charges, with the symmetry that the field leaves. Gaps are on a finer mesh through Γ. A hybrid's is for the r²SCAN+rVV10 structure, as PBEsol's gap there plus the hybrid's change from it on a coarse mesh. The dielectric-dependent hybrid is PBE0 with its share of exact exchange set to 1 over PBEsol's mean optical permittivity there.", "definitions": "Permittivities are relative and at fixed strain, for one domain with classical ions at 0 K, and have no part from moving walls, hopping defects or carriers. a, b and c are the conventional axes of the ideal rock-salt structure, as this cell deforms them. Where it shears them, values along a, b and c are along the three perpendicular directions that lie nearest to them. A mean is a third of the trace. A numerical range is for every force constant being 0.1 eV/Å² stiffer or softer, and a permittivity is given as over a value where a direction that carries a dipole is too flat to resolve. The permittivity between two fields is the change in electric displacement over the change in field, each applied to the relaxed cell. An axis's soft mode is the lowest transverse vibration that gives at least a tenth of the ions' permittivity along it, or else the one that gives most. Where several give about a tenth, a slight change in the forces can change which that is. Even with no strain, a film's plane can split equal vibrations, and so their share. A negative frequency is an imaginary one. A polar distortion is one that allows a polarisation which the ions on their ideal sites wouldn't, and may be only a dopant's off-centring. Shifts are from the nearest ideal sites, less the anions' mean shift. Their polarisation has no part from the electrons, and includes that of the atoms that move around a dopant or vacancy, which isn't ferroelectricity. Space groups hold within 0.012 Å, and coordinations are Hoppe's effective ones. A cell's framework is the bonds of the cations on Mg's sites, up to 1.3 times each one's mean length. The cell counts as its phase while it keeps most of the ideal framework's bonds, gains few others, and keeps roughly its shape, so it may be tilted, distorted, or rebuilt around a dopant.", "known_errors": ["Against measurements, where the first method is judged by marks that were set beforehand. In these checks alone, a cell with any polar distortion counts as having a 1/ε of 0, since none of the measured crystals is ferroelectric.", "1/ε of rock-salt oxides at room temperature, in r²SCAN+rVV10, PBEsol and the LDA: 4 values are off by a mean 20%, 32% and 29%, or with signs −18%, −32% and −27% (mark 20%). That passes.", "1/ε between undoped oxides or their axes, in r²SCAN+rVV10, PBEsol and the LDA: 20 changes are off by 23%, 24% and 26% of their mean size (mark 50%); the sign is right in 20, 20 and 20 of 20 (mark 80%). That passes. Scored again afterwards, with each polar cell's own permittivity: 20 changes are off by 24%, 26% and 26% of their mean size; the sign is right in 20, 19 and 20 of 20.", "1/ε with doping or alloying, in rutile, perovskites and MgO, where Al in rutile has only a sign, in r²SCAN+rVV10, PBEsol and the LDA: 7 changes are off by 132%, 122% and 136% of their mean size (mark 50%); the sign is right in 8, 5 and 7 of 10 (mark 80%). That misses. Scored again afterwards, with each polar cell's own permittivity: 7 changes are off by 62%, 72% and 63% of their mean size; the sign is right in 8, 6 and 7 of 10.", "Anatase's soft mode under strain, with no measurement on strained rutile, in r²SCAN+rVV10, PBEsol and the LDA: 3 changes are off by 113%, 121% and 62% of their mean size (mark 50%); the sign is right in 3, 3 and 3 of 3 (mark 100%). That misses.", "The permittivity in a field has no check against measurements for such oxides.", "Undoped oxides' soft modes at room temperature, in r²SCAN+rVV10, PBEsol and the LDA: 11 values are off by a mean 17%, 27% and 15%, or with signs −14%, −27% and −9% (mark 15%). That misses.", "Lattice constants from rutile to RuO₂, IrO₂ and SnO₂, in r²SCAN+rVV10, PBEsol and the LDA: 6 changes are off by 10%, 17% and 16% of their mean size (mark 20%); the sign is right in 6, 6 and 6 of 6 (mark 100%). That passes.", "Undoped oxides' lattice constants at room temperature, in r²SCAN+rVV10, PBEsol and the LDA: 12 values are off by a mean 0.2%, 0.3% and 1.2%, or with signs −0.2%, −0.3% and −1.2% (mark 0.5%). That passes.", "Undoped oxides' optical permittivity, which for the first method is PBEsol's on its structure, in r²SCAN+rVV10, PBEsol and the LDA: 7 values are off by a mean 15%, 16% and 15%, or with signs 15%, 16% and 15% (mark 10%). That misses.", "Undoped oxides' gaps, mostly optical ones, in HSE06, the dielectric-dependent hybrid, r²SCAN+rVV10, PBEsol and the LDA: 18 values are off by a mean 8%, 6%, 29%, 42% and 40%, or with signs −2.6%, 3.0%, −29%, −42% and −40% (mark 10%); 11 changes are off by 38%, 20%, 38%, 48% and 43% of their mean size (mark 50%); the sign is right in 10, 11, 10, 9 and 10 of 11 (mark 80%). That passes.", "Measured films of about Mg₁₃Be₃O₁₆ have a permittivity of 18 (Lee and others), nearly twice MgO's, which this method misses: r²SCAN+rVV10 gives about 9.6, against MgO's 9.5.", "A finer k-mesh moved a soft mode's force constant by up to 0.1 eV/Å² in rutile, anatase and SrTiO₃, which is about 3% of a permittivity of 100, and 30% of one of 1,000. Equivalent axes can differ by as much. Four cases were repeated whole on finer meshes, which moved their gaps by under 1%.", "In the first 63 repeats in Quantum ESPRESSO, with other potentials, PBEsol's 1/ε differed by a median 3%. Soft crystals differed more: KTaO₃'s permittivity was about 330 here and 2,500 there, and BaO's 109 and 75.", "A doped cell is one arrangement, and not an average over them. So the arrangement, and the cell's shape, can decide the sign of a change, and of a trend with the share.", "The learned potential slightly favours polar forms. Of the first 135 cells that were searched again from another seed, two ended lower, by 1 and 4 meV per formula unit. "], "static_permittivity_normal_to_the_film": {"r²SCAN+rVV10": 7.28, "PBEsol": 7.97, "LDA": 7.68}, "static_permittivity_along_a_b_c": {"r²SCAN+rVV10": [18.8, 18.6, 7.28], "PBEsol": [17.3, 17.0, 7.98], "LDA": [17.5, 17.6, 7.68]}, "mean_static_permittivity": {"r²SCAN+rVV10": 14.9, "PBEsol": 14.1, "LDA": 14.3}, "optical_permittivity_along_a_b_c": {"PBEsol on the r²SCAN+rVV10 structure": [3.27, 3.27, 3.13], "PBEsol": [3.28, 3.27, 3.16], "LDA": [3.22, 3.22, 3.1]}, "normal to the film": {"static_permittivity's_numerical_range": {"r²SCAN+rVV10": [7.24, 7.32], "PBEsol": [7.92, 8.03], "LDA": [7.62, 7.75]}, "permittivity_between_fields_of_±1_MV_per_cm": {"r²SCAN+rVV10": 7.29, "PBEsol": 7.98, "LDA": 7.69}, "polarisation_gained_in_each_field_uC_per_cm2": {"r²SCAN+rVV10": [0.55, 0.56], "PBEsol": [0.62, 0.62], "LDA": [0.59, 0.6]}, "energy_stored_in_each_field_J_per_cm3": {"r²SCAN+rVV10": [0.27, 0.28], "PBEsol": [0.31, 0.31], "LDA": [0.29, 0.3]}}, "soft_mode_along_a_b_c_per_cm": {"r²SCAN+rVV10": [137, 161, 558], "PBEsol": [148, 175, 484], "LDA": [149, 174, 556]}, "its_share_of_the_ions'_permittivity": {"r²SCAN+rVV10": [0.24, 0.1, 0.14], "PBEsol": [0.2, 0.13, 0.13], "LDA": [0.13, 0.15, 0.12]}, "the_cell's_lowest_and_highest_optical_vibration_per_cm": {"PBEsol": [148, 871]}, "gap_eV": {"r²SCAN+rVV10": 4.86, "PBEsol": 3.99, "LDA": 4.24, "HSE06": 5.78, "dielectric-dependent hybrid": 7.12}, "dielectric-dependent_hybrid's_share_of_exact_exchange": 0.31, "space_group": {"r²SCAN+rVV10": "P1, with a polar distortion", "PBEsol": "P1, with a polar distortion", "LDA": "P1, with a polar distortion"}, "a_b_c_A": {"r²SCAN+rVV10": [4.416, 4.399, 4.026], "PBEsol": [4.391, 4.376, 4.068], "LDA": [4.364, 4.355, 4.008]}, "angles_deg": {"r²SCAN+rVV10": [90.7, 90.0, 90.1], "PBEsol": [90.6, 89.9, 90.1], "LDA": [90.6, 89.9, 90.1]}, "volume_per_formula_unit_A3": {"r²SCAN+rVV10": 19.55, "PBEsol": 19.54, "LDA": 19.05}, "mean_polar_shift_of_Mg_along_a_b_c_A": {"r²SCAN+rVV10": [0.053, -0.04, 0.015], "PBEsol": [0.041, -0.041, 0.017], "LDA": [0.043, -0.041, 0.015]}, "polarisation_of_the_ions'_shifts_by_formal_charges_uC_per_cm2": {"r²SCAN+rVV10": 22.0, "PBEsol": 21.2, "LDA": 21.4}, "as_a_film": {"normal_along_a_b_c": [0.0, 0.01, 1.0], "electrode's_a_A": {"r²SCAN+rVV10": [4.405], "PBEsol": [4.381], "LDA": [4.358]}, "strain_of_a_that_sets_the_plane_percent": {"r²SCAN+rVV10": [5.67], "PBEsol": [4.58], "LDA": [5.32]}, "mean_stress_in_the_plane_GPa": {"r²SCAN+rVV10": 10.4, "PBEsol": 8.3, "LDA": 10.3}, "energy_over_the_stress-free_cell_meV_per_formula_unit": {"r²SCAN+rVV10": 80.4, "PBEsol": 50.2, "LDA": 71.5}}, "what_explains_them_in_r²SCAN+rVV10": {"by_element": {"Be": {"mean_bond_A": 1.613, "shortest_bond_A": 1.576, "coordination": 3.0, "largest_shift_A": 0.95, "mean_PBEsol_born_charge_along_a_b_c_e": [1.8, 1.81, 1.88]}, "Mg": {"mean_bond_A": 2.1, "shortest_bond_A": 1.963, "coordination": 5.4, "largest_shift_A": 0.23, "mean_PBEsol_born_charge_along_a_b_c_e": [2.0, 2.01, 1.94]}, "O": {"largest_shift_A": 0.31, "mean_PBEsol_born_charge_along_a_b_c_e": [-1.98, -1.99, -1.93]}}, "framework's_bonds": {"ideal": 96, "lost": 6, "new": 0}, "valence_edge": {"over_the_mean_potential_at_the_oxygen_cores_eV": 121.44, "elements'_shares": {"O": 0.98}}, "conduction_edge": {"over_the_mean_potential_at_the_oxygen_cores_eV": 126.31, "elements'_shares": {"O": 0.51, "Mg": 0.42, "Be": 0.07}}}, "changes": {"from": "rock-salt MgO with 2 Be for Mg in 16 formula units, with its cations in a quasi-random order, as a (001) film at 0% biaxial strain", "1000 over the static permittivity normal to the film": {"r²SCAN+rVV10": 31.3, "PBEsol": 26.1, "LDA": 25.9, "methods_agree_on_the_sign": "yes"}, "1000 over the mean static permittivity": {"r²SCAN+rVV10": -35.9, "PBEsol": -25.8, "LDA": -31.5, "methods_agree_on_the_sign": "yes"}, "the permittivity between fields of ±1 MV/cm normal to the film": {"r²SCAN+rVV10": -2.16, "PBEsol": -2.12, "LDA": -1.89, "methods_agree_on_the_sign": "yes"}, "the gap, in eV": {"r²SCAN+rVV10": -0.64, "PBEsol": -0.47, "LDA": -0.61, "HSE06": -0.66, "dielectric-dependent hybrid": -0.72, "methods_agree_on_the_sign": "yes"}}, "r²SCAN+rVV10_structure": {"cell_A": [[4.415, 4.369, 4.006], [4.413, 4.424, -4.047], [-4.419, 4.429, -4.051]], "fractional_positions": {"Be": "0.2403 0.8952 0.7619; 0.2454 0.2364 0.8849", "Mg": "0.0116 0.2700 0.2359; 0.0067 0.0047 0.0059; 0.9900 0.7338 0.7564; 0.9960 0.5059 0.4861; 0.5001 0.2629 0.7341; 0.2415 0.5028 0.2350; 0.2460 0.7581 0.4883; 0.4908 0.0211 0.4852; 0.7382 0.0104 0.2443; 0.7657 0.2468 0.5138; 0.7528 0.5037 0.7594; 0.5012 0.7613 0.2560; 0.5188 0.4819 0.0296; 0.7280 0.7724 0.9901", "O": "0.0283 0.9696 0.5493; 0.0215 0.2448 0.7631; 0.9786 0.5216 0.9931; 0.4918 0.0181 0.0109; 0.2484 0.9883 0.2676; 0.5140 0.5025 0.5171; 0.9987 0.7607 0.2510; 0.2408 0.4654 0.7614; 0.2476 0.2773 0.4727; 0.5303 0.2557 0.2755; 0.7495 0.0014 0.7571; 0.4756 0.7575 0.7654; 0.2484 0.7547 0.9871; 0.7532 0.5044 0.2566; 0.7547 0.2554 0.0034; 0.7457 0.7551 0.5017"}}, "run_times": ["a search with the learned potential PET-MAD, 12 runs (8 to 32 atoms): 32 to 273 s each on 16 vCPUs (AMD EPYC).", "a search with the learned potential PET-MAD, 9 runs (32 atoms): 117 to 192 s each on 32 vCPUs (AMD EPYC, Intel Xeon).", "PBEsol relaxation in VASP, 12 runs (32 atoms): 69 to 134 s each on 32 vCPUs (AMD EPYC, Intel Xeon).", "PBEsol forces on displaced atoms in VASP, 22 runs (32 atoms): 269 to 633 s each on 32 vCPUs (AMD EPYC, Intel Xeon).", "r²SCAN+rVV10 relaxation in VASP, 2 runs (32 atoms): 678 to 836 s each on 32 vCPUs (AMD EPYC, Intel Xeon).", "PBEsol permittivity and Born charges by perturbation theory in VASP, 4 runs (32 atoms): 293 to 481 s each on 32 vCPUs (AMD EPYC, Intel Xeon).", "r²SCAN+rVV10 forces on displaced atoms in VASP, 18 runs (32 atoms): 270 to 512 s each on 32 vCPUs (AMD EPYC, Intel Xeon).", "r²SCAN+rVV10 relaxation under constant forces in VASP, 4 runs (32 atoms): 382 to 873 s each on 32 vCPUs (AMD EPYC).", "PBEsol relaxation under constant forces in VASP, 4 runs (32 atoms): 69 to 110 s each on 32 vCPUs (AMD EPYC, Intel Xeon).", "LDA relaxation in VASP, 2 runs (32 atoms): 105 to 135 s each on 32 vCPUs (AMD EPYC).", "LDA forces on displaced atoms in VASP, 11 runs (32 atoms): 53 to 395 s each on 32 vCPUs (AMD EPYC, Intel Xeon).", "LDA permittivity and Born charges by perturbation theory in VASP, 2 runs (32 atoms): 201 to 261 s each on 32 vCPUs (AMD EPYC, Intel Xeon).", "LDA relaxation under constant forces in VASP, 4 runs (32 atoms): 90 to 106 s each on 32 vCPUs (AMD EPYC).", "PBEsol relaxation in VASP (8 atoms): 451 s on 16 vCPUs (AMD EPYC).", "r²SCAN+rVV10 relaxation in VASP (8 atoms): 963 s on 16 vCPUs (Intel Xeon).", "LDA relaxation in VASP (8 atoms): 536 s on 16 vCPUs (AMD EPYC).", "r²SCAN+rVV10 levels on a fine mesh in VASP (32 atoms): 198 s on 32 vCPUs (AMD EPYC).", "PBEsol levels on a fine mesh in VASP, 3 runs (32 atoms): 96 to 129 s each on 32 vCPUs (AMD EPYC).", "LDA levels on a fine mesh in VASP (32 atoms): 119 s on 32 vCPUs (AMD EPYC).", "HSE06 single point in VASP, 2 runs (32 atoms): 399 to 516 s each on 32 vCPUs (AMD EPYC, Intel Xeon).", "dielectric-dependent hybrid single point in VASP (32 atoms): 566 s on 32 vCPUs (AMD EPYC)."]}